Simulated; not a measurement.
{"formula": "TlCuSe2", "space_group": "I-42d", "property": "electric field gradients and quadrupole couplings", "method": {"name": "r²SCAN", "program": "dft", "known_error": "In our tests on 74 crystals, 83 quadrupole couplings of various elements lay typically 10% from the measured ones, and within 25% four times in five, though small ones can be far off."}, "notes": ["The gradients are for atoms at rest. Vzz is the tensor's principal value of largest size. A coupling is the size of eQVzz/h, for the isotope's tabulated quadrupole moment Q (Stone, IAEA, INDC(NDS)-0833, 2021).", "Spin–orbit coupling is left out, which can move the gradients at and beside Tl. In our tests it moved some heavy elements' by next to nothing, and Bi's in Bi₂Se₃ by over half.", "We haven't compared a gradient at Tl with measurement, so the known error doesn't cover it.", "The remaining notes are on the crystal's structure and ground state.", "r²SCAN puts Cu's and Ag's filled d levels too high, so such a compound's gap is typically 0.6 to 1.1 eV too narrow, and can close."], "caution": "Some of these results are doubtful; see the notes after them.", "values": {"sites": {"Tl": {"Vzz_1e21_V_per_m2": 2.84, "asymmetry": 0.0}, "Cu": {"Vzz_1e21_V_per_m2": 0.08, "asymmetry": 0.0, "Vzz_axis": "along c", "isotope": "63Cu", "quadrupole_coupling_size_MHz": 0.451, "highest_NQR_line_MHz": 0.226}, "Se": {"Vzz_1e21_V_per_m2": -17.5, "asymmetry": 0.48}}}, "structure": {"cell": {"a": 5.891, "c": 11.845}, "sites": [["Tl", "4a", 0, 0, 0], ["Cu", "4b", 0, 0, 0.5], ["Se", "8d", 0.2961, 0.25, 0.125]], "relaxed_in": "r²SCAN", "starting_structure": "a measured one from the Crystallography Open Database"}, "ground_state": {"method": "r²SCAN", "program": "dft", "energy_above_hull_meV_per_atom": 0, "magnetic_order": "none"}, "notes_on_the_results": {"notes": ["By Löwdin's projections, Cu's d orbitals hold 9.76 electrons, and dxy + dx²−y² − (dxz + dyz)/2 − dz² is +0.02, with z along the axis of Vzz. These counts move charge from anions to cations, so they compare only between sites with like neighbours, and to about 0.03 electron. A positive imbalance makes Vzz more positive, but uneven p orbitals, which aren't counted, often outweigh it.", "At Tl and Se, a coarser mesh of k-points may change the gradient by up to a quarter, or by 0.04 × 10²¹ V/m² where it is small."]}, "run_times": {"this_property": ["r²SCAN single point with electric field gradients (8 atoms, 2,025 k-points): 21 s on 16 vCPUs (AMD EPYC).", "r²SCAN single point with electric field gradients (8 atoms, 972 k-points): 55 s on 4 vCPUs (AMD EPYC).", "r²SCAN single point (8 atoms, 432 k-points): 32 s on 4 vCPUs (AMD EPYC).", "Together these used 11 vCPU-minutes."]}}